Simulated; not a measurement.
{"step": "CH2CO* → CHCO* + H*", "face": "Co(0001)", "about": "Part of a network of reactions for the thermal atomic layer deposition of Co on itself. The slab was cut from the crystal at rev-vdW-DF2's lattice (a = 2.478, c = 4.003 Å), and is 6.0 Å thick, with its lowest 50% of atoms held. It's a magnet in rev-vdW-DF2, with up to 1.7 μB on an atom, and the learned potentials that proposed its structures take no spin. In rev-vdW-DF2's tests of this slab with Cl, CO and an adatom, a finer k-mesh than the energies' moved an energy of adsorption by up to 0.02 eV (1.2%), a wider cell (where the site was the same) by 0.01 eV (0.7%), and more held layers by 0.02 eV (0.9%), where the percentages are of those energies' mean size. r²SCAN+rVV10 makes the clean slab a stronger magnet than rev-vdW-DF2 does (1.80 μB an atom against 1.67), and can stand apart on it: counted from CH₄ and H₂, it puts a C atom 0.67 eV higher, against at most 0.13 on the pure metals without spin.", "method": "Plane-wave PAW DFT in our DFT code. rev-vdW-DF2 made the structures and vibrations, from starts that learned potentials proposed, and r²SCAN+rVV10, optB88-vdW and RPBE are single points on those structures. optB88-vdW is close kin to rev-vdW-DF2, so their agreement shows little, and RPBE has no dispersion, so it binds large fragments too weakly. A star marks what is adsorbed. Each fragment is alone in its cell on a clean face, where a film that grows is crowded and rough. Energies are electronic, with no zero-point energy unless they say so. The slab is Co64, with its lowest 32 atoms held, in a cell of 0.85 nm² by 22.5 Å, with a dipole correction. Its k-mesh is 2×2 shifted for structures and 3×3 shifted for energies, which are extrapolated from a Gaussian smearing of 0.2 eV. Each energy had a search for lower electronic states. rev-vdW-DF2's also tested for a magnet, and the other methods have spin only where it found one. Wavenumbers are with the slab held still, so by the reduced mass the stretch of a bond to one of its atoms is too low, by up to about half where that atom is much the lighter. Reactants and products are each at their lowest found, and apart, from runs that aren't among those timed here. Free molecules and solids were relaxed in rev-vdW-DF2 too, in cells and meshes of their own, and each method has one cutoff for them and the slab. Atoms count as bonded within 1.22 times the sum of their covalent radii plus 0.1 Å, and hollows of different stacking aren't told apart.", "search": "The learned potential PET-MAD began 18 scans and 40 guesses with the bonds half made, and refined the lowest, which it also tried at 24 other places. Another learned potential climbed from 32 copies of the lowest tops. DFT tried 3 of the lowest paths, and a lower one may exist. Moves between sites and conformers are taken to be faster than the step. One calculator jumped between all these structures, which is the likely cause of any warning on its trajectory's energy.", "known_errors": ["Against 15 barriers of small molecules on Ru, Rh, Ir and NiAl, derived from measurements (three are those of functionals that match molecular beams, one of them RPBE), the mean absolute error was 0.41 eV (46% of the mean size) in rev-vdW-DF2, 0.50 (55%) in r²SCAN+rVV10, 0.35 (39%) in optB88-vdW and 0.16 (18%) in RPBE. On average rev-vdW-DF2 put the 7 from the gas 0.56 eV (77%) too low, the 5 splittings on the surface 0.29 eV (31%) too low and the 3 recombinations 0.28 eV (22%) too high. In rev-vdW-DF2, 29 differences between them of over 0.2 eV (0.87 on average) were 58% off, and 86% had the right sign. So rev-vdW-DF2 missed our pass mark (0.2 eV and 25%, with differences under 50% off and 85% right in sign). RPBE met it. Trends between faces are barely tested. No measured case had a halogen, a precursor or a large ligand, or was on Mo or a silicide.", "A random 162 steps were searched again on PET-MAD alone, about three times as hard and from another seed. In rev-vdW-DF2 its top was over 0.1 eV lower (about 14% of a typical barrier) in 24, and that much higher in 11. Only 10 of the lower ones were converged saddles that lead to the products, and those were at most 0.5 eV lower.", "As a test of the program alone, VASP made r²SCAN+rVV10 single points on the same structures for 1099 steps of smaller fragments without spin. Its barriers differed from our DFT code's by a mean 0.004 eV (0.6% of their mean size), and by at most 0.03."], "outcome": "The top is a saddle that was converged on DFT's forces, with a negative curvature along its mode. DFT relaxations from its two sides gave the structures before and after it. Those could stop at 0.05 eV/Å, so either may be a shelf and no true minimum.", "top_above_the_reactants_eV": {"rev-vdW-DF2": 0.32, "r²SCAN+rVV10": 0.31, "optB88-vdW": 0.44, "RPBE": 0.38, "range": "0.13 eV, 36% of their mean size (0.13 eV without RPBE)"}, "top_above_the_free_molecule_eV": {"rev-vdW-DF2": -1.12, "r²SCAN+rVV10": -1.15, "optB88-vdW": -0.91, "RPBE": 0.01, "range": "1.16 eV, 145% of their mean size (0.24 eV without RPBE)", "signs": "too near zero to tell"}, "reaction_energy_eV": {"rev-vdW-DF2": -0.52, "r²SCAN+rVV10": -0.62, "optB88-vdW": -0.44, "RPBE": -0.46, "range": "0.18 eV, 35% of their mean size (0.18 eV without RPBE)", "signs": "agree"}, "rates": {"about": "By transition-state theory, at kT/h over the highest in free energy of the top and the two sides, with no tunnelling, diffusion or count of equivalent paths. Where two fragments meet, a constant is per site, and is to be multiplied by both coverages. The adsorbate's atoms vibrate harmonically on a rigid slab, with imaginary modes and those under 50 cm⁻¹ raised to that, which understates the entropy of what is loosely bound.", "°C": [200, 300, 400], "forward": {"rev-vdW-DF2_zero_point_change_to_the_top_eV": -0.15, "rev-vdW-DF2_prefactor_over_the_top_at_300_°C_per_s": "7.6e+12", "log10_rate_constant_per_s": {"rev-vdW-DF2": [11.0, 11.4, 11.6], "r²SCAN+rVV10": [11.1, 11.4, 11.7], "optB88-vdW": [9.7, 10.3, 10.8], "RPBE": [10.3, 10.8, 11.2], "range": [1.4, 1.1, 0.9], "range_without_RPBE": [1.4, 1.1, 0.9]}}, "backward": {"rev-vdW-DF2_zero_point_change_to_the_top_eV": -0.03, "rev-vdW-DF2_prefactor_over_the_top_at_300_°C_per_s": "1.0e+13", "log10_rate_constant_per_s": {"rev-vdW-DF2": [4.3, 5.9, 7.0], "r²SCAN+rVV10": [3.4, 5.2, 6.4], "optB88-vdW": [4.0, 5.6, 6.8], "RPBE": [4.3, 5.9, 7.0], "range": [0.9, 0.7, 0.6], "range_without_RPBE": [0.9, 0.7, 0.6]}}, "from_the_gas": {"about": "Of an ideal gas that is trapped at every collision, and then either leaves or takes this step, on 15 sites a nm².", "collisions_per_site_and_s_at_10_Pa": [12000.0, 11000.0, 10000.0], "log10_chance_per_collision": {"rev-vdW-DF2": [0.0, 0.0, 0.0], "r²SCAN+rVV10": [0.0, 0.0, 0.0], "optB88-vdW": [0.0, 0.0, 0.0], "RPBE": [-3.6, -3.7, -3.7], "range": [3.6, 3.7, 3.7], "range_without_RPBE": [0.0, 0.0, 0.0]}}}, "in_rev-vdW-DF2": {"apart": {"CH2CO*": "C to 2 Co; C to 3 Co; O to 1 Co", "CHCO*": "C to 3 Co (×2); O to 1 Co", "H*": "H to 3 Co"}, "along_the_path": {"before": {"eV_against_the_top_on_the_structures_mesh": -0.32, "parting_C1–H2_Å": 1.11, "bonded": "C to 1 Co; C to 3 Co; O to 1 Co"}, "top": {"eV_against_the_top_on_the_structures_mesh": 0.0, "parting_C1–H2_Å": 1.39, "bonded": "C to 3 Co (×2); H to 2 Co; O to 1 Co"}, "after": {"eV_against_the_top_on_the_structures_mesh": -0.74, "parting_C1–H2_Å": 2.7, "bonded": "C to 3 Co (×2); H to 3 Co; O to 1 Co"}}, "at_the_top": {"bonds_to_the_slab_Å": {"C1–Co(s)": [2.06, 2.06, 2.14], "H2–Co(s)": [1.73, 1.82], "C4–Co(s)": [1.98, 2.02, 2.04], "O5–Co(s)": [2.13]}, "own_bonds_Å": {"C1–H2": 1.39, "C1–H3": 1.1, "C1–C4": 1.44, "C4–O5": 1.26}, "bader_charge_e": -0.87, "bader_charges_e": {"C1": -0.37, "H2": -0.05, "H3": 0.1, "C4": 0.46, "O5": -1.02}, "work_function_eV": {"clean": 5.21, "with_it": 5.09}, "d_band_centre_of_the_bonded_atoms_when_clean_eV": -1.39, "moment_of_the_cell_μB": {"clean": 106.89, "with_it": 105.01}, "largest_move_of_a_slab_atom_Å": 0.11, "wavenumbers_cm-1": "570i 136 183 221 268 318 406 590 785 834 960 1013 1312 1476 3011", "structure_Å": "C1 0.00 0.00 1.54; H2 -1.20 -0.59 1.19; H3 0.12 -0.41 2.55; C4 -0.03 1.43 1.42; O5 0.02 2.45 2.16; Co(s) -1.39 0.72 0.08; Co(s) -0.04 -1.43 0.06; Co(s) 1.25 0.69 0.05; Co(s) -0.06 2.89 0.07"}}, "notes": ["No barrier was sought between the gas and its adsorbed state."], "run_times": ["a search for a fragment's poses with the learned potential PET-MAD (69 atoms): 404 s on 16 vCPUs (AMD EPYC).", "a search for a step's saddles with the learned potential PET-MAD (69 atoms): 1,007 s on 16 vCPUs (AMD EPYC).", "rev-vdW-DF2 search for a saddle and its ends in our DFT code, with the learned potential PET-MAD choosing the steps (69 atoms): 2,213 s on 16 vCPUs (AMD EPYC).", "rev-vdW-DF2 relaxation of a slab in our DFT code (64 atoms): 82 s on 16 vCPUs (Intel Xeon).", "rev-vdW-DF2 single point on a slab in our DFT code, with a search for lower electronic states, 3 runs (64 to 69 atoms): 138 to 294 s each on 16 vCPUs (AMD EPYC, Intel Xeon).", "r²SCAN+rVV10 single point on a slab in our DFT code, with a search for lower electronic states, 2 runs (64 to 69 atoms): 241 to 814 s each on 16 vCPUs (AMD EPYC, Intel Xeon).", "optB88-vdW single point on a slab in our DFT code, with a search for lower electronic states, 2 runs (64 to 69 atoms): 153 to 277 s each on 16 vCPUs (AMD EPYC, Intel Xeon).", "RPBE single point on a slab in our DFT code, with a search for lower electronic states, 2 runs (64 to 69 atoms): 124 to 138 s each on 16 vCPUs (AMD EPYC).", "searches for saddles and their ends with a learned potential, and not DFT (69 atoms): 11 s on one shared H100.", "rev-vdW-DF2 force constants of an adsorbate by finite differences in our DFT code (69 atoms): 1,585 s on 16 vCPUs (Intel Xeon)."]}